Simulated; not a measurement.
{"film": "amorphous In–Ga oxide (In:Ga = 1:1)", "defect": "one added H", "method": "Plane-wave PAW DFT in VASP 6.6.1, with the potentials In_d, Ga_d_GW, Zn, O and H, at 450 eV, in a periodic amorphous cell of about 72 metal atoms, made self-consistent at the one k-point (¼, ¼, ¼). Each run begins with a rough one in PBEsol, which in a charged cell gives a BRMIX warning, as it starts from neutral atoms. Every run is a single point at a structure that r²SCAN relaxed in our DFT code, in a cell that a learned potential had quenched. A defect's structure is a minimum from a search about one site. It needn't be the lowest there, nor its charge the stable one. The cell has one defect for about 100 O, and a uniform background cancels any charge. Its O are matched to the perfect film's by the least movement, which also names any vacant site, and a distance from the defect is from the nearest of that site and its H. r²SCAN and LAK are meta-GGAs, and HSE06 is a screened hybrid. A shift is a core electron's binding energy, as XPS sees it, less its element's mean in the perfect cell. An initial-state shift has no hole, and is that of the depth of r²SCAN's 1s level, for the metals too. A shift with the hole comes from the cost in total energy of taking an electron from one atom's O 1s, In 3d, Ga 2p or Zn 2p shell and out of the cell, while the valence electrons relax, without spin, and the atoms and the other core electrons are held. That cost less the 1s level's depth is set against its mean over eight O, or two atoms of that metal, drawn at random from the perfect cell, and the difference is added to the initial-state shift. A defect's cell is aligned with the perfect one on the levels of the half of the atoms that lie furthest from the defect. The atoms described are any hydroxyl's O, the nearest metal to any H on metal and, where electrons are trapped, the nearby metal or pair of metals whose spheres gain most s electrons in r²SCAN. Beside an H, those must also match the metals that hold the electrons in our DFT code. If that leaves no O or no metal, the most changed one is added, which is that within 4 Å whose 1s level the defect moves most, up or down. In, Ga and Zn count as bonded to O within 2.65, 2.35 and 2.5 Å, and to H within 2.45, 2.2 and 2.25, and H to O within 1.3.", "film's_making": "The film is modelled by 8 cubic, periodic and stoichiometric cells of 180 atoms, with no surface and no hydrogen of their own. A learned potential cooled each from a melt, at 10 K/ps from 1,900 to 700 K, at no pressure. r²SCAN relaxed the cells to zero pressure, though a cube keeps a shear stress of about 1 GPa, and aged them: it put a vacancy (neutral, and +2) or a proton at each O, or a hydride beside each metal atom, relaxed, undid that and relaxed again, and kept any form that was over 0.04 eV lower with no O–O or metal–metal bond. A wider search can still find lower ones. A sputtered or ALD film isn't made so, and its structure may differ.", "known_errors": "An initial-state shift can have the wrong sign beside a defect: in our first 450 or so defects, r²SCAN's hole added 0.4 to 1.0 eV at a hydroxyl, and took 0.3 to 1.0 eV from a metal with trapped electrons, 0.2 ± 0.1 from a hydride's metal and 0.1 ± 0.2 from an O beside a vacancy. Beside a charged defect that was alone, with no free carriers, the shifts would be roughly 0.2 eV higher for each positive charge and lower for each negative one, which can be 100% of them, and that isn't added. The few drawn atoms leave the zero of the shifts with a hole unsure by about 0.04 eV, or 8% of a shift of 0.5 eV. In five defects' cells, a cutoff of 600 eV or four k-points moved r²SCAN's shifts by at most 0.01 eV, or 2% of their mean size. Between gases, such shifts were within about 5% of those of PySCF with all electrons, though each metal had only two or three gases. No larger cell was tried, and no second code has repeated a film.", "lab_check": "Against hydroxyls' measured O 1s shifts in eight crystalline hydroxides and oxyhydroxides, r²SCAN's were 14% (0.16 eV) off on average, mostly too small, which passes our bar of 25%. LAK's and HSE06's were 12% off. In amorphous InGaZnO₄, ZnGa₂O₄ and ZnAl₂O₄, seven separations of O 1s from a metal's line, less the same in that metal's own oxide, were 92% (0.23 eV) off in r²SCAN, which misses that bar, though the sources themselves scatter by 0.1 to 0.3 eV. The shifts of metal–metal bonds in GaSe and InSe had the right sign and were 33% too small, but are too few for a test. No shift at a vacancy or a hydride was checked.", "series": "XPS shifts: added H atoms in amorphous In–Ga oxide (In:Ga = 1:1)", "cell": {"name": "cell 4, site 108", "atoms_with_no_defect": "In36 Ga36 O108", "side_Å": 13.31, "film's_density_g/cm³": 6.02}, "charge": "−1", "hydrogen_is": "a hydroxyl", "atoms_within_4_Å_of_the_defect_or_described_below,_by_their_numbers_in_this_cell,_xyz_in_Å": "H 180: 0.00 0.00 0.00; O 142: -0.50 0.30 0.80; O 173: 1.47 -0.62 -0.75; Ga 63: 1.49 0.75 1.66; Ga 65: -1.78 1.64 0.56; O 157: -0.87 1.29 -2.07; O 144: 1.17 -1.04 2.17; In 4: 0.99 0.52 -2.45; In 6: -0.73 -1.79 1.88; Ga 53: 0.77 -2.26 -1.26; O 108: -0.50 -2.78 -0.06; O 154: -0.37 -1.28 -2.62; O 118: -3.12 0.75 -0.27; In 1: -2.43 -0.07 -2.21; In 2: 2.20 2.72 0.01; O 73: -1.41 3.25 -0.21; In 27: 3.39 -1.38 0.02; O 135: 3.38 0.21 1.39; O 163: 1.92 2.33 -2.09; O 81: -2.00 2.11 2.34; O 84: 0.93 1.53 3.30; O 79: -2.96 -2.02 -1.36; O 161: 2.26 -3.17 -0.14; O 174: -2.72 -2.29 1.60", "about_this_form": ["A wider search in r²SCAN has since found a lower form at this site and charge.", "Its H is bonded as at charge +1, and metals nearby trap the two further electrons. Except in Ga-rich films with no In, such forms nearly always lie over their site's form at +1 in HSE06, even with the Fermi level at the conduction edge.", "The film doesn't go back once this defect is undone, so its changes include a lasting rearrangement."], "atoms": [{"line": "O 1s of atom 142", "is": "a hydroxyl's O", "neighbours_(and_how_many_O_each_metal_has)": "Ga at 1.87 Å (4 O), Ga at 2.22 Å (4 O), In at 2.36 Å (6 O); H at 0.987 Å", "from_the_defect_Å": 0.99, "in_the_perfect_film": "Ga at 1.84 Å (4 O), Ga at 1.91 Å (5 O), In at 2.11 Å (5 O)", "moved_from_there_Å": 1.98, "initial-state_shift_in_r²SCAN_eV": 1.07, "of_which_the_change_from_the_perfect_film_eV": 0.53, "shift_with_the_hole_eV": {"r²SCAN": 1.6, "LAK": 1.7, "HSE06": 1.59}}, {"line": "In 3d of atom 2", "is": "a metal with a share of the trapped electrons", "neighbours": "O at 2.14, 2.16 and 2.17 Å; nearest metal Ga at 2.67 Å", "from_the_defect_Å": 3.5, "in_the_perfect_film": "O at 2.06, 2.09, 2.11, 2.25 and 2.29 Å; nearest metal Ga at 2.98 Å", "moved_from_there_Å": 0.81, "s_electrons_gained_in_r²SCAN": 0.2, "initial-state_shift_in_r²SCAN_eV": -0.05, "of_which_the_change_from_the_perfect_film_eV": -0.3, "shift_with_the_hole_eV": {"r²SCAN": -0.5, "LAK": -0.51, "HSE06": -0.56}}], "other_atoms_within_4_Å": {"columns": "the atom (and its neighbours), its distance from the defect in Å, its initial-state shift in r²SCAN, and the change in that from the perfect film, in eV", "rows": ["O 173 (In2Ga) 1.76 -0.17 0.25", "Ga 63 (4 O) 2.35 0.30 0.18", "Ga 65 (4 O, was 5 O) 2.48 0.16 0.00", "O 157 (In3, was In3Ga) 2.59 -0.32 -0.37", "O 144 (In2Ga) 2.68 -0.46 -0.30", "In 4 (5 O) 2.69 -0.32 0.01", "In 6 (6 O) 2.70 0.15 0.17", "Ga 53 (5 O) 2.70 0.20 0.11", "O 108 (InGa2) 2.82 -0.01 0.03", "O 154 (In3Ga) 2.94 -0.12 -0.17", "O 118 (In3Ga) 3.22 0.03 0.05", "In 1 (6 O, was 7 O) 3.28 0.04 -0.18", "O 73 (InGa2) 3.55 0.12 0.17", "In 27 (5 O) 3.66 -0.48 0.00", "O 135 (InGa2) 3.66 -0.09 -0.37", "O 163 (In3) 3.67 -0.50 -0.24", "O 81 (Ga3) 3.73 0.47 0.32", "O 84 (InGa2) 3.76 0.13 0.07", "O 79 (In3Ga) 3.84 0.06 0.08", "O 161 (In3Ga) 3.90 0.14 0.13", "O 174 (In2Ga) 3.90 -0.14 0.13"]}, "initial-state_shifts_in_r²SCAN_of_the_cell's_107_O_other_than_a_hydroxyl's": {"mean_change_from_the_perfect_film_of_the_14_within_4_Å_eV": -0.02, "greatest_eV": {"here": 0.97, "at_the_same_sites_in_the_perfect_film": 0.99}, "number_over_+0.8_eV": {"here": 2, "at_the_same_sites_in_the_perfect_film": 1}}, "rough_addition_to_the_shifts_beside_the_defect_if_it_were_alone,_with_no_background_or_free_carriers,_as_a_point_charge_in_the_film's_calculated_static_permittivity_eV": -0.2, "mean_seconds_for_one_hole_on_16_vCPUs,_with_the_last_two_starting_from_r²SCAN's_orbitals": {"the start in PBEsol": 354, "r²SCAN": 573, "LAK": 664, "HSE06": 3710}, "run_times": ["r²SCAN ground state, with core levels and field gradients, in VASP, 2 runs (180 to 181 atoms): 634 to 800 s each on 16 vCPUs (AMD EPYC).", "single points with a core hole in r²SCAN, then LAK, then HSE06, in VASP, 2 runs (181 atoms): 5,253 to 5,353 s each on 16 vCPUs (AMD EPYC, Intel Xeon).", "LAK ground state, with core levels and field gradients, in VASP (181 atoms): 643 s on 16 vCPUs (AMD EPYC).", "HSE06 ground state, with core levels and field gradients, in VASP (181 atoms): 2,223 s on 16 vCPUs (AMD EPYC)."]}